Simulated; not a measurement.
{"formula": "AmZrO3", "space_group": "Pnma", "property": "electric field gradients and quadrupole couplings", "method": {"name": "r²SCAN", "program": "dft", "known_error": "In our tests on 74 crystals, none a known magnet or with a U, 83 quadrupole couplings lay typically 10% from the measured ones, but small ones can be far off, and in four salts with nearly degenerate d orbitals Fe's Mössbauer splittings were mostly 1.6 to 3 times too large."}, "notes": ["The gradients are for atoms at rest. Vzz is the tensor's principal value of largest size. A coupling is the size of eQVzz/h, for the isotope's tabulated quadrupole moment Q (Stone, IAEA, INDC(NDS)-0833, 2021). A site's number counts its element's sites in the structure's order.", "Spin–orbit coupling is left out, which can move the gradients at and beside Am. In our tests it moved some heavy elements' by next to nothing, and Bi's in Bi₂Se₃ by over half.", "The gradients are those of the magnetic state, whose order, uneven filling of the orbitals or slight distortion can give a site a gradient or an asymmetry that the structure's symmetry forbids. Where it makes a site's atoms differ, the largest is given. An NQR line leaves out the hyperfine field of that order, which would split it.", "The remaining notes are on the crystal's structure and ground state.", "Nearly all the compounds of Am from which the hull is built are copies of like elements' compounds, so a missing competing phase is likelier than usual.", "A partly filled 5f shell has several states in r²SCAN, and a calculation can end in one that is up to 0.1 eV per atom above the lowest, with another gap and another ranking of the magnetic orders. In our tests against measurement, r²SCAN bound trivalent americium too weakly, by about 0.8 eV for each Am atom, and tetravalent by 0.4. So it can make americium divalent where it really isn't.", "The ground state's moments on americium are the spins alone, without the orbital moments that spin–orbit coupling brings. In trivalent americium, the usual kind, the orbital moment cancels the spin, so americium may really have no moment.", "r²SCAN puts the filled 5f levels of americium too high and the empty ones too low, so the real gap may be much wider than r²SCAN's, as it was by 1.5 to 2 eV in our tests of three dioxides.", "The ground state's two gaps alone don't show whether spin–orbit coupling has inverted the bands.", "With spin–orbit coupling a gap in r²SCAN is usually too narrow, unless the bands are inverted, so it needn't be nearer the real one than the gap without.", "r²SCAN can choose the wrong magnetic order, or give one to a crystal that really has none."], "caution": "Some of these results are doubtful; see the notes after them.", "values": {"sites": {"Am": {"Vzz_1e21_V_per_m2": null}, "Zr": {"Vzz_1e21_V_per_m2": 1.63, "asymmetry": 0.88, "isotope": "91Zr", "quadrupole_coupling_size_MHz": 6.92, "highest_NQR_line_MHz": 1.86}, "O1": {"Vzz_1e21_V_per_m2": 1.06, "asymmetry": 0.39, "Vzz_axis": "at 87° to its shortest bond (to Zr)", "isotope": "17O", "quadrupole_coupling_size_MHz": 0.658, "highest_NQR_line_MHz": 0.192}, "O2": {"Vzz_1e21_V_per_m2": 1.6, "asymmetry": 0.38, "Vzz_axis": "at 85° to its shortest bond (to Zr)", "isotope": "17O", "quadrupole_coupling_size_MHz": 0.988, "highest_NQR_line_MHz": 0.288}}}, "structure": {"cell": {"a": 5.858, "b": 8.18, "c": 5.76}, "sites": [["Am", "4c", 0.0454, 0.25, 0.4855], ["Zr", "4a", 0, 0, 0], ["O", "4c", 0.4768, 0.25, 0.592], ["O", "8d", 0.2131, 0.5497, 0.712]], "relaxed_in": "r²SCAN", "starting_structure": "a guess, made by putting other elements into another crystal's structure, with its cell estimated from like compounds, by learned potentials and a fit to DFT's volumes"}, "ground_state": {"method": "r²SCAN", "program": "dft", "energy_above_hull_meV_per_atom": 0, "magnetic_order": "antiferromagnetic"}, "notes_on_the_results": {"notes": ["In 10²¹ V/m², Vzz comes out as −23.1 (asymmetry 0.30) at Am. That isn't given as a value, since the f shell may be partly filled, and this calculation can't be relied on for which of its orbitals are filled.", "By Löwdin's projections, O1's p orbital along the axis of Vzz holds 1.64 electrons, and the two across it 1.66 each on average; O2's p orbital along the axis of Vzz holds 1.64 electrons, and the two across it 1.66 each on average. These counts move charge from anions to cations, so they compare only between sites with like neighbours, and to about 0.03 electron. In our tests an imbalance of under 0.2 electron followed the gradient poorly.", "Where the asymmetry is near 1, Vzz's sign and axis say little."]}, "run_times": {"this_property": ["r²SCAN single point with electric field gradients (20 atoms, 150 k-points, spin-polarised): 39 s on 16 vCPUs (AMD EPYC).", "r²SCAN single point (20 atoms, 150 k-points, spin-polarised): 24 s on 16 vCPUs (AMD EPYC).", "Together these used 17 vCPU-minutes."]}}